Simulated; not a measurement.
{"formula": "HfMnGe", "space_group": "P-62m", "property": "magnetic ordering temperature, exchange couplings and magnons", "method": {"name": "r²SCAN linear response, with a classical Monte Carlo", "program": "The DFT code and UppASD 6.0.2"}, "notes": ["The spins are turned slightly, with all the electrons free to relax, and the energy is mapped on E = −Σ J e·e over pairs of unit vectors, so a positive J favours parallel spins.", "The Curie–Weiss temperature is much rougher than an ordering temperature, and can have the wrong sign where couplings compete.", "A coupling's neighbours are the number of such pairs that an atom of its first site has, on average.", "The values leave out spin–orbit coupling.", "The remaining notes are on the crystal's structure and ground state.", "r²SCAN can give a metal moments that are too large, or that the real one lacks, and can choose the wrong order.", "r²SCAN's large moments on Mn made several metals' volumes over 5% too large in our tests."], "caution": "Some of these results are doubtful; see the notes after them.", "structure": {"cell": {"a": 6.756, "c": 3.771}, "sites": [["Hf", "3f", 0.4121, 0, 0], ["Mn", "3g", 0.7521, 0, 0.5], ["Ge", "1a", 0, 0, 0], ["Ge", "2d", "1/3", "2/3", 0.5]], "relaxed_in": "r²SCAN", "starting_structure": "a calculated one from the Materials Project"}, "values": {"curie_temperature_K": 367, "mean_field_temperature_K": 767, "curie_weiss_temperature_K": 767, "model_keeps_the_order": true, "magnon_bandwidth_meV": 298, "mean_spins_with_what_they_induce_μB": {"Mn": 2.82}, "chief_couplings": [{"pair": "Mn–Mn", "distance_Å": 2.9, "neighbours": 2, "J_meV": 2.0}, {"pair": "Mn–Mn", "distance_Å": 3.77, "neighbours": 2, "J_meV": 75.9}, {"pair": "Mn–Mn", "distance_Å": 4.48, "neighbours": 4, "J_meV": 2.0}, {"pair": "Mn–Mn", "distance_Å": 4.76, "neighbours": 4, "J_meV": -10.7}, {"pair": "Mn–Mn", "distance_Å": 5.86, "neighbours": 8, "J_meV": 7.1}, {"pair": "Mn–Mn", "distance_Å": 6.76, "neighbours": 2, "J_meV": -4.9}, {"pair": "Mn–Mn", "distance_Å": 6.76, "neighbours": 4, "J_meV": 2.0}, {"pair": "Mn–Mn", "distance_Å": 7.74, "neighbours": 8, "J_meV": 4.1}, {"pair": "Mn–Mn", "distance_Å": 7.74, "neighbours": 4, "J_meV": -3.1}]}, "ground_state": {"method": "r²SCAN", "program": "dft", "energy_above_hull_meV_per_atom": 0, "magnetic_order": "ferromagnetic"}, "notes_on_the_results": {"notes": ["In this calculation it is a metal. The moment on Hf (0.43 μB) counts as induced, and not as a spin. Induced moments are by Hirshfeld's partitioning.", "All of one atom's couplings add up to: Mn +198 meV. The model fades them out between 12 and 24 Å, and each sum is of the faded ones, though the chief couplings are given whole.", "In the model this order is stable against every small turn, so no spiral, canting or other order lies lower.", "Couplings that oppose this order cancel 37% of those that favour it. The Monte Carlo's figure is sensitive to errors in that share.", "The magnons are from linear spin-wave theory without anisotropy, and the stiffness D of ħω = Dq² is 466 meV Å², the geometric mean of three principal values that run from 390 to 680. That is an exchange stiffness A of 11 pJ/m. But the long waves depend too much on distant couplings for that to be given as a value. The higher magnons would be broadened by the electrons' spin flips.", "The response is on a k-mesh of 832 points, with a smearing of 0.1 eV.", "A metal's distant couplings converge slowly. In our test on 142 metals of up to 16 atoms, by the force theorem, a k-mesh 1.5 times as fine, with the couplings faded out by 36 Å, changed the mean-field temperature by a median 1%. It changed those stiffnesses and magnon speeds that we would give as values by a median 3%, and one in ten by over 14%, and it reversed the order's stability against small turns in 9 of the metals."]}, "run_times": {"this_property": ["r²SCAN single point (9 atoms, 112 k-points, spin-polarised, light settings): 30 s on 4 vCPUs (AMD EPYC).", "r²SCAN single point with exchange couplings (9 atoms, 832 k-points, spin-polarised): 6.9 min on 16 vCPUs (Intel Xeon).", "UppASD, classical Heisenberg Monte Carlo temperature scan with the model's ground state and spin waves (3 spins and 1,749 couplings per cell, supercells of some thousands of spins): 4.7 min on 4 vCPUs (AMD EPYC).", "Together these used 2.2 vCPU-hours."]}}